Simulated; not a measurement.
{"formula": "BaY4Au5", "space_group": "P4/mmm", "property": "plasma frequency and Fermi velocity", "method": {"name": "r²SCAN", "program": "The DFT code and BoltzTraP2 26.3.1", "known_error": "In our tests on 28 metals, its plasma frequencies missed the measured ones by 13% in the median and were mostly too high, most of all in the magnets Fe and FeSn, at 1.7 and 2.6 times the measured."}, "notes": ["BoltzTraP2 interpolated the bands from 1368 irreducible k-points. The sums over the Fermi surface are at 300 K, without spin–orbit coupling. The plasma frequency is Drude's, unscreened. All electrons are taken to have one mean free path λ, which isn't calculated. Correlations that make electrons heavier are left out."], "structure": {"cell": {"a": 3.638, "c": 18.48}, "sites": [["Ba", "1a", 0, 0, 0], ["Y", "2g", 0, 0, 0.212], ["Y", "2g", 0, 0, 0.4042], ["Au", "1d", 0.5, 0.5, 0.5], ["Au", "2h", 0.5, 0.5, 0.1287], ["Au", "2h", 0.5, 0.5, 0.3082]], "relaxed_in": "r²SCAN", "starting_structure": "a calculated one from the Alexandria database"}, "values": {"plasma_frequency_eV": 4.22, "rms_fermi_velocity_1e5_m_per_s": 5.09, "resistivity_times_mean_free_path_1e-16_ohm_m2": 15.1, "lowest_plasma_frequency_eV": 2.43, "highest_plasma_frequency_eV": 4.87, "resistivity_times_mean_free_path_along_best_axis_1e-16_ohm_m2": 11.7, "resistivity_times_mean_free_path_along_worst_axis_1e-16_ohm_m2": 36.7}, "ground_state": {"method": "r²SCAN", "program": "dft", "energy_above_hull_meV_per_atom": 53, "magnetic_order": "none"}, "notes_on_the_results": {"notes": ["The plasma frequency is 4.87 eV in the ab plane and 2.43 along c, with a root mean square of 4.22. On their own k-mesh, these sums have 0.64 states per eV and atom at the Fermi level.", "The resistivity times λ is 11.7 × 10⁻¹⁶ Ω m² in the ab plane and 36.7 along c, with a harmonic mean of 15.1."]}, "run_times": {"this_property": ["r²SCAN single point with band energies (10 atoms, 256 k-points, bands at 45 k-points): 31 s on 4 vCPUs (Intel Xeon).", "r²SCAN single point with band energies, 9 runs (10 atoms, 256 k-points): from 8 s (bands at 108 k-points) to 34 s (bands at 684 k-points) on 16 vCPUs, summing to 2.5 min.", "BoltzTraP2, band interpolation and Boltzmann transport, 5 runs (10 atoms, 10 bands): from 3 s (45 irreducible k-points) to 13 s (1,368 irreducible k-points) on 4 vCPUs (AMD EPYC), summing to 28 s.", "Together these used 43 vCPU-minutes."]}}